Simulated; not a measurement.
{"fragment": "AlBr2Cl", "formula": "AlBr2Cl", "face": "Al₃Ta(110)", "about": "Part of a network of reactions for the thermal atomic layer deposition of Al3Ta on itself. The slab was cut from the crystal at rev-vdW-DF2's lattice (a = 3.846, c = 8.550 Å), and is 8.1 Å thick, with its lowest 57% of atoms held and Al outermost. In rev-vdW-DF2 it had the lowest surface energy of 23 endings of 9 low-index faces that aren't polar, each in its smallest cell, at chemical potentials midway between those of the film's equilibria with its two neighbouring solids. In rev-vdW-DF2's tests of this slab with Cl, CO and an adatom, a finer k-mesh than the energies' moved an energy of adsorption by up to 0.01 eV (0.7%), a wider cell (where the site was the same) by 0.01 eV (0.6%), and more held layers by 0.04 eV (2.3%), where the percentages are of those energies' mean size.", "method": "Plane-wave PAW DFT. rev-vdW-DF2 made the structures and vibrations, from starts that learned potentials proposed, and r²SCAN+rVV10, optB88-vdW and RPBE are single points on those structures. optB88-vdW is close kin to rev-vdW-DF2, so their agreement shows little, and RPBE has no dispersion, so it binds large fragments too weakly. A star marks what is adsorbed. Each fragment is alone in its cell on a clean face, where a film that grows is crowded and rough. Energies are electronic, with no zero-point energy unless they say so. The slab is Al66Ta18, with its lowest 48 atoms held, in a cell of 1.40 nm² by 25 Å, with a dipole correction. Its k-mesh is 2×2 shifted for structures and 3×3 for energies, which are extrapolated from a Gaussian smearing of 0.2 eV. Each energy had a search for lower electronic states. rev-vdW-DF2's also tested for a magnet, and the other methods have spin only where it found one. Free molecules and solids were relaxed in rev-vdW-DF2 too, in cells and meshes of their own, and each method has one cutoff for them and the slab. Atoms count as bonded within 1.22 times the sum of their covalent radii plus 0.1 Å, and hollows of different stacking aren't told apart. Wavenumbers are with the slab held still, so by the reduced mass the stretch of a bond to one of its atoms is too low, by up to about half where that atom is much the lighter.", "search": "The learned potential PET-MAD relaxed 112 starts, which were made by docking it at random sites. It then tried 64 changes to the lowest. Another learned potential relaxed 144 more starts. DFT relaxed 5 of the proposed structures.", "known_errors": ["Against 9 binding energies of H, O and small molecules on Ru, Rh and Ir, derived from measurements, the mean absolute error was 0.33 eV (29% of the mean size) in rev-vdW-DF2, 0.49 (43%) in r²SCAN+rVV10, 0.33 (29%) in optB88-vdW and 0.29 (25%) in RPBE. In rev-vdW-DF2, all of them were too strong. RPBE's error is mostly that of NH₃ and two alkanes, which it binds too weakly or not at all. In rev-vdW-DF2, 7 differences between them of over 0.2 eV (0.61 on average) were 25% off, and 100% had the right sign. So rev-vdW-DF2 missed our pass mark (0.2 eV and 25%, with differences under 50% off and 85% right in sign). Trends between faces are barely tested. No measured case had a halogen, a precursor or a large ligand, or was on Mo or a compound.", "In all 26 whole reactions that were checked against tabulated enthalpies (of metal halides, carbonyls and RuO₄), all four methods put the way from the gaseous precursor to the film too far uphill, by a mean 1.6 to 1.9 eV a molecule (47% to 57% of the mean size). Their spread doesn't show this error, and how it's shared among the steps is unknown.", "A random 75 early fragments were searched again, about three times as hard and from another seed. In rev-vdW-DF2 that found a state over 0.1 eV lower (3% of a mean formation energy) in 6 of them, by at most 0.8 eV. The larger ones among them had had about 50 to 65 starts on PET-MAD, where later ones have 112."], "first_starts_that_became_something_else_on_PET-MAD": {"AlBrCl* + Br*": 7, "AlBr2* + Cl*": 2}, "adsorption_energy_eV": {"reaction": "AlBr2Cl(g) → AlBr2Cl*", "rev-vdW-DF2": -2.41, "r²SCAN+rVV10": -2.52, "optB88-vdW": -2.37, "RPBE": -1.48, "range": "1.04 eV, 47% of their mean size (0.15 eV without RPBE)", "signs": "agree"}, "formation_energy_eV": {"reaction": "Al(solid) + 2 HBr(g) + HCl(g) → AlBr2Cl* + 1.5 H2(g)", "rev-vdW-DF2": -5.4, "r²SCAN+rVV10": -5.64, "optB88-vdW": -5.64, "RPBE": -4.38, "range": "1.26 eV, 24% of their mean size (0.24 eV without RPBE)", "signs": "agree"}, "desorption": {"about": "Whole, by detailed balance with an ideal gas, assuming that every collision sticks with no barrier, on 15 sites a nm². It may react sooner. The adsorbate's atoms vibrate harmonically on a rigid slab, with imaginary modes and those under 50 cm⁻¹ raised to that, which understates the entropy of what is loosely bound.", "°C": [200, 300, 400], "rev-vdW-DF2_zero_point_change_on_adsorbing_eV": 0.01, "free_energy_of_adsorption_at_10_Pa_eV": {"rev-vdW-DF2": [-1.07, -0.8, -0.54], "r²SCAN+rVV10": [-1.17, -0.91, -0.64], "optB88-vdW": [-1.03, -0.76, -0.5], "RPBE": [-0.13, 0.13, 0.4]}, "log10_rate_constant_per_s": {"rev-vdW-DF2": [-7.6, -3.3, -0.4], "r²SCAN+rVV10": [-8.8, -4.3, -1.2], "optB88-vdW": [-7.2, -3.0, -0.1], "RPBE": [2.3, 4.9, 6.6], "range": [11.1, 9.2, 7.8], "range_without_RPBE": [1.6, 1.3, 1.1]}}, "in_rev-vdW-DF2": {"bonded": "Al to 4 Al and 1 Ta; Br to 1 Al (×2); Cl to 1 Al", "bonds_to_the_slab_Å": {"Al1–Ta(s)": [2.7], "Al1–Al(s)": [2.87, 2.92, 2.98, 3.08], "Br2–Al(s)": [2.87], "Br3–Al(s)": [2.68], "Cl4–Al(s)": [2.41]}, "own_bonds_Å": {"Al1–Br2": 2.41, "Al1–Br3": 2.46, "Al1–Cl4": 2.33}, "bader_charge_e": -1.02, "bader_charges_e": {"Al1": 1.42, "Br2": -0.78, "Br3": -0.8, "Cl4": -0.87}, "work_function_eV": {"clean": 4.01, "with_it": 4.4}, "d_band_centre_of_the_bonded_atoms_when_clean_eV": 0.47, "largest_move_of_a_slab_atom_Å": 0.1, "wavenumbers_cm-1": "25 38 49 75 88 109 121 160 170 303 317 331", "poses_and_their_eV_above_it_on_the_structures_mesh": [["Al to 4 Al and 1 Ta; Br to 1 Al (×2); Cl to 1 Al", 0.0], ["Al to 4 Al and 1 Ta; Br to 1 Al (×2); Cl to 1 Al", 0.04]], "structure_Å": "Al1 0.00 0.00 1.48; Br2 -1.87 -0.96 2.66; Br3 0.74 2.02 2.68; Cl4 1.53 -1.50 2.40; Ta(s) -0.07 0.08 -1.21; Al(s) 1.34 -2.10 0.07; Al(s) -1.47 2.23 -0.06; Al(s) -1.48 -2.07 0.04; Al(s) 1.32 2.27 0.08"}, "run_times": ["a search for a fragment's poses with the learned potential PET-MAD (88 atoms): 349 s on 16 vCPUs (AMD EPYC).", "relaxations with a learned potential, and not DFT (88 atoms): 17 s on one shared H100.", "rev-vdW-DF2 relaxation of a slab, 6 runs (84 to 88 atoms): 35 to 382 s each on 16 vCPUs (AMD EPYC, Intel Xeon).", "rev-vdW-DF2 single point on a slab, with a search for lower electronic states, 3 runs (84 to 88 atoms): 18 to 240 s each on 16 vCPUs (AMD EPYC).", "r²SCAN+rVV10 single point on a slab, with a search for lower electronic states, 2 runs (84 to 88 atoms): 126 to 130 s each on 16 vCPUs (AMD EPYC).", "optB88-vdW single point on a slab, with a search for lower electronic states, 2 runs (84 to 88 atoms): 29 to 39 s each on 16 vCPUs (AMD EPYC).", "RPBE single point on a slab, with a search for lower electronic states, 2 runs (84 to 88 atoms): 28 to 53 s each on 16 vCPUs (AMD EPYC).", "rev-vdW-DF2 force constants of an adsorbate by finite differences in the DFT code (88 atoms): 319 s on 16 vCPUs (AMD EPYC)."]}